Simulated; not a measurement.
{"material": "amorphous Si₆₃Al₃₂Ca₅ oxide", "nominal_atomic_percent": {"Al": 11.47, "Ca": 1.79, "O": 64.16, "Si": 22.58}, "how_its_cells_were_made": "The learned potential PET-MAD-S 1.6 cooled 6 melts of about 101 atoms (starting temperature 3800 to 4300 K) at 83 to 95 K/ps, with its pressure corrected to DFT's, to 45% of their starting temperature, and then to 300 K in a few ps. VASP, in r²SCAN+rVV10 without spin, then relaxed each glass's atoms and volume at 0 K. Springs kept the hot anions from pairing. So fast a quench leaves more disorder than a real glass has, and the composition may really crystallise or unmix.", "cell": "Number 1 of 6. One cell's values scatter about the glass's.", "atoms_in_the_cell": {"Al": 12, "Ca": 2, "O": 66, "Si": 23}, "structure": {"method": "A learned potential's quench, last relaxed in r²SCAN+rVV10 by our DFT code.", "cubic_cell_side_angstrom": 11.485, "positions_angstrom": {"Al": [[3.76, 7.58, 7.51], [5.02, 6.84, 1.86], [4.49, 5.39, 10.39], [8.81, 10.85, 6.91], [2.6, 10.31, 5.91], [1.05, 4.61, 9.73], [2.27, 8.29, 1.46], [1.37, 11.12, 10.2], [1.33, 8.77, 8.25], [7.32, 5.28, 6.82], [4.93, 0.26, 1.86], [7.01, 0.96, 0.3]], "Ca": [[5.93, 3.97, 1.99], [10.82, 8.02, 11.34]], "O": [[0.0, 0.35, 2.77], [8.33, 10.52, 2.5], [6.66, 5.95, 5.44], [8.45, 0.06, 0.1], [2.29, 7.29, 8.66], [3.32, 0.13, 6.81], [0.88, 0.25, 0.24], [11.41, 8.8, 7.24], [0.93, 7.19, 1.64], [5.56, 10.74, 9.15], [3.31, 9.68, 4.49], [0.52, 6.32, 10.25], [9.72, 2.04, 8.34], [7.01, 0.39, 4.47], [10.56, 10.06, 1.08], [3.78, 8.09, 2.36], [5.99, 10.73, 6.49], [5.64, 8.49, 7.79], [4.71, 1.67, 9.66], [0.47, 4.56, 1.12], [2.71, 7.79, 11.31], [7.91, 1.03, 6.74], [0.27, 3.26, 10.43], [0.66, 0.74, 9.08], [6.57, 2.57, 11.34], [1.19, 4.42, 8.05], [0.41, 2.15, 6.89], [7.86, 10.0, 8.06], [4.9, 3.03, 3.58], [0.43, 5.37, 3.52], [6.67, 1.03, 2.05], [5.32, 1.78, 6.2], [3.62, 1.31, 2.09], [5.42, 4.19, 9.59], [0.85, 9.44, 9.8], [7.91, 4.78, 2.07], [7.26, 6.3, 8.19], [10.61, 2.27, 1.25], [4.73, 6.66, 9.08], [8.55, 8.9, 0.31], [1.58, 9.8, 1.85], [4.23, 6.7, 6.07], [6.35, 7.83, 1.33], [10.48, 11.36, 7.33], [8.09, 3.75, 6.95], [5.05, 5.94, 3.38], [5.41, 0.07, 0.1], [2.77, 9.06, 7.19], [6.7, 8.07, 10.15], [3.01, 2.78, 7.05], [0.9, 10.58, 5.58], [8.2, 6.42, 11.4], [10.09, 6.31, 1.62], [2.24, 3.39, 3.07], [4.86, 5.65, 0.58], [1.36, 4.09, 5.48], [3.07, 1.52, 4.7], [7.13, 2.24, 8.87], [9.09, 1.44, 3.22], [3.12, 11.05, 10.19], [11.24, 2.82, 3.79], [9.59, 9.97, 5.62], [5.15, 10.31, 2.72], [5.52, 8.22, 4.36], [9.58, 4.29, 0.0], [2.71, 5.27, 10.27]], "Si": [[4.45, 9.15, 3.55], [4.58, 0.11, 10.11], [8.96, 10.32, 1.01], [2.08, 6.82, 10.22], [6.21, 7.3, 8.84], [3.65, 1.56, 6.21], [8.86, 5.37, 0.99], [0.13, 5.86, 2.02], [1.5, 3.37, 6.9], [0.48, 10.91, 1.52], [5.93, 2.73, 9.85], [5.32, 6.65, 4.84], [11.08, 10.04, 6.28], [7.82, 0.46, 3.1], [7.36, 7.79, 0.13], [10.98, 3.52, 0.31], [10.64, 1.73, 2.77], [0.98, 3.89, 3.95], [11.14, 1.26, 8.0], [6.26, 10.02, 7.92], [8.27, 2.38, 7.76], [6.43, 0.69, 5.92], [3.5, 2.35, 3.35]]}}, "density": {"method": "The volume that VASP's r²SCAN+rVV10 gave after the learned potential's quench.", "known_error": "It was 4% from the measured density (root mean square) in 45 oxide glasses and dense films.", "g_per_cm3": 2.31}, "thermal_conductivity": {"method": "Calculated by the harmonic theory of Allen and Feldman, in r²SCAN+rVV10 without spin, by our plane-wave PAW DFT code. That relaxed the cell's atoms again at its volume, to 0.003 eV/Å, and found its force constants by perturbation theory, at 500 eV and Γ. They were interpolated to 4×4×4 wavevectors, with the long-ranged forces of the Born charges. A mode's diffusivity sums its couplings to the others by the heat flux, and we gave that sum's delta function a Gaussian's standard deviation of 1.4 meV, which is four spacings of the lower half of the modes. The modes have Bose–Einstein statistics, and the structure is frozen at every temperature. Anharmonicity, the long free paths of sound waves, any electrons' heat and a film's interfaces are left out.", "known_error": "It usually reads low, and it failed its check on films. For about 55 bulk oxide glasses at room temperature, it gave a median 0.8 of the measured value, and 0.65 to 1.1 for eight in ten. About a quarter of those were measured as diffusivities, which we multiplied by our own heat capacities. For 19 oxide and nitride films the median was 0.8 too, but that range was 0.5 to 1.6, and it predicted the changes between one laboratory's films no better than assuming none. In–Zn and In–Ga–Zn oxides read 0.45 to 0.75, and no oxide of Hf or Zr could be checked. Other temperatures are nearly unchecked, and the cold values can be much lower still, as Si₃N₄'s was at 100 K.", "at_300_k_w_per_m_k": 0.871, "along_x_y_and_z_at_300_k_w_per_m_k": [0.966, 0.811, 0.836], "by_temperature_w_per_m_k": {"100 K": 0.429, "150 K": 0.599, "200 K": 0.718, "250 K": 0.805, "300 K": 0.871, "400 K": 0.96, "500 K": 1.02, "600 K": 1.05}}, "dielectric_response": {"method": "Perturbation theory in r²SCAN+rVV10 by our DFT code, on a shifted 2×2×2 mesh, with the ions' part from the harmonic modes at Γ. One soft mode can dominate that part in a cell.", "known_error": "These weren't themselves checked against measurements. In 356 oxide cells both constants were a median 2% above those of a method in VASP, whose static constant erred by about 25% against measured oxides. That one was 1.6 to 1.8 times too high for five of nine films with much La or Zr, and only 0.4 to 0.6 of the four highest measured constants, those of Nb₂O₅, SrTa₂O₆, LaLuO₃ and a bismuth borate.", "electronic_dielectric_constant": 2.25, "static_dielectric_constant": 5.11, "mean_born_charges_e": {"Al": 2.6, "Ca": 2.31, "O": -1.63, "Si": 3.11}}, "run_times": ["r²SCAN+rVV10 relaxation, perturbation theory with a field and Allen–Feldman sums in our DFT code (103 atoms): 509 s on 16 vCPUs (AMD EPYC)."]}